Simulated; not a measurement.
{"formula": "SrAlSi2", "space_group": "P-3m1", "property": "relaxed structure and formation energy", "method": {"name": "r²SCAN", "program": "dft", "known_error": "On alloys and other crystals with few anions or none in our tests, it missed measured formation enthalpies by 0.05 eV per atom and volumes by 1.5% on average. Its competing phases and elements may have used any of our builds. Put on one zero, their energies agreed within 0.13 meV per atom in nine of ten, but about one magnetic run in fifty ended in another state."}, "notes": ["A learned potential took the relaxation's first steps, and DFT finished it. No distortion of lower symmetry was looked for, except any that an order of spins or orbitals brings, so the crystal may be unstable against one.", "The hull is built from a list of measured and predicted phases of these elements, in the same method. Most of those were relaxed by a learned potential and then loosely by DFT, which in a few left the potential's cell as it was.", "The states at the Fermi level are averaged over about 0.1 eV.", "A label such as Si1 counts that element's sites, in the structure's order.", "The formation energy is relative to fcc Sr (ferromagnetic in r²SCAN, unlike the real metal; the moments lower that metal by about 8 meV per Sr atom), fcc Al and diamond Si.", "Our list of phases has no other structure of this formula, so none was compared."], "structure": {"cell": {"a": 4.116, "c": 12.49}, "sites": [["Sr", "2c", 0, 0, 0.2003], ["Al", "2d", "1/3", "2/3", 0.4264], ["Si", "2d", "1/3", "2/3", 0.0303], ["Si", "2d", "1/3", "2/3", 0.6336]], "relaxed_in": "r²SCAN", "before_relaxation": {"source": "a calculated one, made by putting other elements into a structure from the Materials Project or the Crystallography Open Database and relaxing it with the learned potential PET-OMat", "space_group": "P-3m1", "cell": {"a": 4.171, "c": 12.215}, "sites": [["Sr", "2c", 0, 0, 0.1937], ["Al", "2d", "1/3", "2/3", 0.4241], ["Si", "2d", "1/3", "2/3", 0.0191], ["Si", "2d", "1/3", "2/3", 0.6354]]}}, "values": {"formation_energy_eV_per_atom": -0.369, "energy_above_hull_meV_per_atom": 14, "cohesive_energy_eV_per_atom": 4.05, "band_gap_eV": 0.0, "states_at_fermi_level_per_eV_per_atom": 0.16, "unenhanced_sommerfeld_coefficient_mJ_per_K2_per_mol_of_atoms": 0.39, "density_g_per_cm3": 3.1, "volume_Å3_per_atom": 22.9, "magnetic_order": "none", "dimensions_of_bonding": 3, "is_polar": false, "nearest_neighbours_Å": {"Al–Si": 2.49, "Si–Si": 2.49, "Sr–Si": 3.15}, "neighbours": {"Sr": "6 Si (3 at 3.15 and 3 at 3.19 Å) [octahedron, angles 80 to 99°; 3 more Si at 3.73 Å]", "Al": "4 Si (3 at 2.49 and 1 at 2.59 Å) and 3 Al at 3.00 Å", "Si1": "3 Si at 2.49 Å and 3 Sr at 3.19 Å [3 more Sr at 3.73 Å]", "Si2": "4 Al (3 at 2.49 and 1 at 2.59 Å) and 3 Sr at 3.15 Å"}, "shortest_distances_of_other_pairs_Å": {"Sr–Al": 3.69}, "lowest_mixture_of_other_formulas": [{"formula": "SrAl2Si2", "space_group": "P-3m1", "share_of_atoms": 0.625, "formation_energy_eV_per_atom": -0.357, "structure_is_from": "the Materials Project"}, {"formula": "SrSi2", "space_group": "P4_132", "share_of_atoms": 0.375, "formation_energy_eV_per_atom": -0.424, "structure_is_from": "the Materials Project"}], "energy_above_that_mixture_meV_per_atom": 14}, "notes_on_the_results": {"notes": ["The relaxed crystal is itself among the listed phases, one from Alexandria.", "No moments survive from a start with parallel spins.", "Its electrons could fill whole bands, but these overlap the next by at least 0.84 eV."]}, "run_times": {"relaxation_and_ground_state": ["r²SCAN single point, 4 runs (8 atoms): from 7 s (225 k-points, light settings) to 10 s (576 k-points) on 4 vCPUs (AMD EPYC), summing to 33 s.", "r²SCAN relaxation (8 atoms, 225 k-points, 6 steps): 12 s on 4 vCPUs (AMD EPYC).", "r²SCAN single point with band energies (8 atoms, 400 k-points, bands at 166 k-points): 7 s on 16 vCPUs (AMD EPYC).", "Together these used 4.9 vCPU-minutes."]}}